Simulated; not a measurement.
{"material": "amorphous Si₇₂Ge₂₀Ti₈ oxide", "family": "silicate glasses and oxynitrides", "design": {"base": "Si", "second": "Ge", "second_percent": 20, "third": "Ti", "third_percent": 8, "fourth": null, "fourth_percent": 0, "nitrogen": 0}, "nominal_atomic_percent": {"Ge": 6.67, "O": 66.67, "Si": 24.0, "Ti": 2.67}, "method": "One cell of this glass, which learned potentials quenched from the melt and DFT then relaxed. One cell's values scatter about the glass's. Springs kept the hot anions from pairing. So fast a quench leaves more disorder than a real glass has, and the composition may really crystallise or unmix. VASP then calculated the cells in r²SCAN+rVV10 at one k-point, without spin. A cell counts as relaxed if no force is over 0.15 eV/Å. A learned potential proposes how the ions follow a strain or a field, and directions in which it slides are pinned. That can leave one cell's modulus a fifth too high. The moduli are Voigt's averages, an upper bound. Neighbours are counted within 1.32 times the cation's usual distance to its three nearest anions, and their means are over the cations. The mean bond length averages each kind of bond's median. The formation energy is from the elements' crystals and molecules, whose runs had their own cutoff and k-meshes, with no correction. The electrons' responses are plain r²SCAN's. The spectrum is of independent electrons on a finer mesh, with the empty bands raised by HSE06's shift. Tauc's line is fitted where α is 30,000 to 100,000 per cm, and no gap is given where it ends well below the cells' lowest transitions. The index is at 633 nm, from ε∞ in a finite field, with that spectrum's dispersion.", "check_against_measurements": {"summary": "Against measurements on dense films and bulk glasses of oxides and oxynitrides, this method's mean error, and its root-mean-square error in a change, were: density 1% low and 5% (45 cases); Young's modulus 18% low and 21% (29 cases); index 1% high and 3% (34 cases); dielectric constant κ 3% low and 37% (76 cases); Tauc gap 13% low and 23% (31 cases, and 1 with no value). Over amorphous materials of all sorts, they were 1% high and 2% for 50 bond lengths, and 1% high and 13% for 53 coordination numbers. No formation energy or thermal conductivity was compared.", "properties": {"density": {"bar": "met", "least_change_taken_as_resolved": "12%"}, "Young's modulus": {"bar": "missed, with an error in a change of 21% (23% among films), against a bar of 11% and 64% for predicting no change", "least_change_taken_as_resolved": "26%"}, "refractive index": {"bar": "missed, with an error in a change of 4.1% among films, against a bar of 3.5% and 19% for predicting no change", "least_change_taken_as_resolved": "7%"}, "dielectric constant κ": {"bar": "missed, with an error in a change of 37% (45% among films), against a bar of 15% and 90% for predicting no change", "least_change_taken_as_resolved": "57%"}, "Tauc gap": {"bar": "missed, with an error in a change of 23%, against a bar of 9% and 39% for predicting no change", "least_change_taken_as_resolved": "26%"}, "mean bond length": {"bar": "missed, with an error in a change of 2.7% among films, against a bar of 2% and 22% for predicting no change", "least_change_taken_as_resolved": "4%"}, "mean coordination number": {"bar": "missed, with an error in a change of 13% (15% among films), against a bar of 10% and 69% for predicting no change", "least_change_taken_as_resolved": "17%"}}}, "atoms_in_the_cell": {"Ge": 7, "O": 68, "Si": 24, "Ti": 3}, "density_g_per_cm3": 2.559, "youngs_modulus_gpa": 47.166, "mean_coordination": 4.029, "mean_bond_length_angstrom": 1.67, "formation_energy_ev_per_atom": -2.684, "static_dielectric_constant": 4.467, "refractive_index": 1.534, "tauc_gap_ev": 5.164, "bulk_modulus_gpa": 24.256, "shear_modulus_gpa": 20.055, "electronic_dielectric_constant": 2.316, "hse06_gap_between_levels_at_gamma_ev": 5.516, "failures": [], "structure_from_the_learned_potential": {"cubic_cell_side_angstrom": 11.661, "positions_angstrom": {"Ge": [[0.98, 4.503, 8.116], [0.679, 1.476, 8.189], [6.091, 0.825, 9.878], [4.253, 7.397, 5.02], [5.146, 0.455, 4.914], [3.422, 4.804, 9.942], [11.347, 1.638, 11.423]], "O": [[2.791, 11.517, 10.593], [5.493, 7.982, 10.224], [9.183, 2.273, 8.659], [9.248, 9.949, 7.148], [9.616, 0.015, 5.378], [4.424, 10.918, 7.628], [5.354, 11.608, 11.167], [9.955, 7.906, 8.706], [7.78, 6.863, 10.684], [3.653, 4.363, 11.594], [2.348, 1.027, 7.751], [2.522, 9.453, 6.743], [2.356, 8.737, 2.348], [7.335, 11.65, 9.056], [7.55, 8.738, 8.81], [2.175, 5.209, 7.08], [9.793, 0.911, 11.177], [2.278, 4.499, 4.551], [10.935, 0.483, 7.688], [6.832, 11.612, 4.875], [6.542, 6.241, 8.517], [8.383, 1.96, 4.128], [4.58, 1.466, 6.252], [3.552, 1.53, 0.913], [0.798, 0.727, 0.744], [7.065, 3.719, 7.859], [9.149, 3.691, 6.238], [7.796, 1.512, 6.645], [0.382, 10.507, 2.461], [4.128, 10.699, 5.021], [7.319, 1.888, 10.681], [10.096, 6.161, 0.288], [2.131, 0.721, 3.076], [0.518, 1.694, 9.897], [2.488, 7.112, 5.194], [3.983, 7.577, 0.679], [0.76, 7.91, 7.848], [3.669, 3.66, 2.465], [1.181, 10.22, 8.96], [11.365, 5.627, 8.496], [2.637, 6.073, 2.397], [9.598, 8.478, 0.08], [0.135, 7.952, 1.434], [4.567, 7.692, 3.324], [4.643, 4.376, 8.768], [1.073, 3.895, 2.355], [3.28, 6.527, 9.954], [11.363, 1.582, 2.909], [10.285, 3.923, 3.25], [0.088, 10.11, 6.441], [1.191, 9.784, 0.046], [9.568, 10.491, 9.556], [5.666, 2.859, 0.685], [10.974, 3.061, 0.708], [4.78, 1.503, 8.925], [3.17, 9.017, 10.204], [7.905, 6.869, 1.655], [5.547, 5.218, 1.655], [4.451, 5.721, 5.604], [0.378, 3.023, 7.419], [4.753, 1.129, 3.363], [4.9, 8.539, 6.181], [0.201, 7.46, 10.423], [7.985, 3.955, 0.918], [6.666, 4.381, 10.38], [3.793, 10.942, 1.509], [7.635, 4.762, 3.795], [1.892, 4.094, 9.546]], "Si": [[3.869, 0.136, 0.094], [6.846, 7.476, 9.527], [10.975, 7.541, 0.119], [10.391, 10.974, 6.632], [9.066, 9.272, 8.62], [8.719, 7.095, 0.284], [4.591, 3.971, 1.173], [0.704, 0.44, 2.34], [8.354, 2.848, 7.395], [11.322, 3.128, 2.304], [2.79, 5.556, 5.655], [2.401, 4.56, 2.936], [3.981, 0.849, 7.656], [1.129, 9.437, 7.503], [3.569, 0.706, 2.355], [8.176, 0.8, 5.247], [1.043, 9.286, 1.596], [3.39, 7.501, 2.184], [2.018, 10.111, 10.36], [6.989, 3.267, 11.499], [3.992, 7.747, 10.732], [6.241, 4.681, 8.842], [11.395, 7.207, 8.876], [4.019, 9.892, 6.428]], "Ti": [[9.017, 0.619, 9.573], [7.292, 5.218, 2.074], [8.92, 3.653, 4.41]]}}, "structure_relaxed_by_dft": {"cubic_cell_side_angstrom": 11.613, "positions_angstrom": {"Ge": [[0.985, 4.485, 8.099], [0.687, 1.465, 8.07], [6.036, 0.802, 9.855], [4.266, 7.39, 5.002], [5.134, 0.472, 4.863], [3.417, 4.763, 9.906], [11.285, 1.648, 11.353]], "O": [[2.737, 11.493, 10.516], [5.447, 7.91, 10.12], [9.203, 2.15, 8.638], [9.169, 9.979, 7.127], [9.577, 11.516, 5.211], [4.462, 10.909, 7.592], [5.284, 11.57, 11.154], [9.974, 7.93, 8.645], [7.723, 6.824, 10.684], [3.652, 4.355, 11.567], [2.372, 1.045, 7.685], [2.527, 9.459, 6.734], [2.349, 8.727, 2.346], [7.272, 11.542, 9.06], [7.551, 8.683, 8.791], [2.202, 5.222, 7.104], [9.709, 0.916, 11.254], [2.242, 4.521, 4.563], [11.009, 0.504, 7.369], [6.804, 11.553, 4.788], [6.594, 6.16, 8.473], [8.368, 1.961, 4.089], [4.614, 1.5, 6.208], [3.481, 1.578, 0.895], [0.796, 0.75, 0.724], [7.076, 3.595, 7.872], [9.154, 3.625, 6.236], [7.842, 1.408, 6.602], [0.365, 10.497, 2.461], [4.099, 10.68, 4.993], [7.29, 1.846, 10.667], [10.047, 6.123, 0.325], [2.074, 0.795, 3.086], [0.41, 1.595, 9.778], [2.497, 7.128, 5.198], [3.959, 7.565, 0.653], [0.854, 7.811, 7.854], [3.644, 3.648, 2.496], [1.113, 10.174, 8.902], [11.301, 5.585, 8.496], [2.63, 6.067, 2.391], [9.556, 8.442, 0.09], [0.124, 7.929, 1.467], [4.569, 7.676, 3.299], [4.647, 4.347, 8.732], [1.055, 3.907, 2.352], [3.222, 6.484, 9.903], [11.25, 1.625, 2.849], [10.196, 3.981, 3.181], [0.03, 9.89, 6.379], [1.161, 9.751, 0.043], [9.569, 10.48, 9.537], [5.64, 2.82, 0.721], [10.957, 3.12, 0.638], [4.762, 1.539, 8.899], [3.13, 8.993, 10.131], [7.883, 6.841, 1.705], [5.538, 5.186, 1.684], [4.456, 5.71, 5.584], [0.386, 3.037, 7.349], [4.719, 1.16, 3.321], [4.915, 8.53, 6.168], [0.21, 7.412, 10.41], [7.956, 3.921, 0.973], [6.646, 4.333, 10.367], [3.684, 10.935, 1.508], [7.559, 4.727, 3.863], [1.893, 4.017, 9.522]], "Si": [[3.785, 0.168, 0.09], [6.832, 7.416, 9.48], [10.933, 7.499, 0.148], [10.362, 10.884, 6.501], [9.046, 9.271, 8.586], [8.674, 7.064, 0.318], [4.57, 3.943, 1.202], [0.663, 0.482, 2.322], [8.37, 2.743, 7.371], [11.243, 3.175, 2.249], [2.789, 5.568, 5.662], [2.379, 4.564, 2.949], [3.998, 0.884, 7.607], [1.122, 9.35, 7.459], [3.502, 0.759, 2.346], [8.172, 0.748, 5.16], [1.028, 9.272, 1.603], [3.383, 7.492, 2.166], [1.967, 10.08, 10.295], [6.969, 3.229, 11.497], [3.948, 7.716, 10.653], [6.254, 4.607, 8.813], [11.376, 7.17, 8.856], [4.024, 9.878, 6.408]], "Ti": [[8.917, 0.606, 9.658], [7.274, 5.187, 2.132], [8.893, 3.647, 4.41]]}}, "run_times": ["melt and quench on the learned potential PET-MAD-S 1.6 (with VASP's single points, to correct its pressure), 6 runs (99 to 102 atoms): 6,720 to 11,714 s each on 4 vCPUs (AMD EPYC).", "r²SCAN+rVV10 relaxation in VASP, 6 runs (99 to 102 atoms): 489 to 1,484 s each on 16 vCPUs (AMD EPYC, Intel Xeon).", "r²SCAN response to a field in VASP, 4 runs (99 to 102 atoms): 1,122 to 2,566 s each on 16 vCPUs (AMD EPYC, Intel Xeon).", "r²SCAN+rVV10 force constants in VASP, 4 runs (99 to 102 atoms): 1,642 to 1,954 s each on 16 vCPUs (AMD EPYC).", "r²SCAN+rVV10 elastic constants in VASP, 6 runs (99 to 102 atoms): 1,732 to 3,166 s each on 16 vCPUs (AMD EPYC, Intel Xeon).", "HSE06 levels in VASP, 4 runs (99 to 102 atoms): 143 to 219 s each on 16 vCPUs (AMD EPYC, Intel Xeon).", "r²SCAN optical spectrum in VASP, 4 runs (99 to 102 atoms): 620 to 1,617 s each on 16 vCPUs (AMD EPYC, Intel Xeon)."]}